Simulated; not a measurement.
{"formula": "PuCoAl", "space_group": "Amm2", "property": "relaxed structure and formation energy", "method": {"name": "r²SCAN", "program": "dft", "known_error": "On compounds of Pa to Cm in our tests, with or without rVV10, it missed over 50 measured formation enthalpies by 0.07 to 0.08 eV per atom and 147 volumes by 2.2% on average."}, "notes": ["A learned potential took the relaxation's first steps, and DFT finished it. No distortion of lower symmetry was looked for, except any that an order of spins or orbitals brings, so the crystal may be unstable against one.", "The values with spin–orbit coupling rest on a further run, with no atom moved and the spins started along c. All the others leave it out. With Pa to Cm we haven't tested the coupling's effect on the formation energy, which can differ much between functionals.", "The hull is built from a list of measured and predicted phases of these elements, in the same method. Most of those were relaxed by a learned potential and then loosely by DFT, which in a few left the potential's cell as it was.", "In our tests the cohesive energies of 22 transition metals missed by 0.4 eV per atom on average, and a compound carries its elements' errors in proportion.", "In our tests the cohesive energies of Th to Cm missed by up to 1 eV per atom.", "The density takes Pu's mass number as 244.", "The states at the Fermi level are averaged over about 0.1 eV.", "A label such as Pu1 counts that element's sites, in the structure's order.", "r²SCAN puts the magnetic metals Cr, Fe and Co too low in energy beside many of their compounds, so one that has been made can seem unstable, most of all where that element is among its competing phases. In our tests, the formation energies of CoSb, Co₂P, Zr₂Co, HfCo₂, FeGe, FeSi and Cr₃Si lay about 0.1 to 0.2 eV per atom above measured ones, but those of Pt's alloys with Cr or Fe (CrPt₃, FePt, FePt₃ and Fe₃Pt) lay about as far below.", "A partly filled 5f shell has several states in r²SCAN, and a calculation can end in one that is up to 0.1 eV per atom above the lowest, with another gap and another ranking of the magnetic orders. In our tests, r²SCAN's volumes for metals with moments on plutonium ran from 6% too small to 10% too large. An order of the 5f electrons can distort a crystal far more here than it really does: in our tests it strained a cubic one by 3.5%.", "The moments on plutonium are the spins alone, without the orbital moment, which opposes the spin and is usually as large or larger. The real moments on plutonium, and their order, may be quite different, and in many such metals they vanish. With five 5f electrons plutonium's real moment is about 1 μB at most, and with six it is zero, so a larger spin here doesn't mean a larger real moment.", "Plutonium has no stable isotope, so this crystal is radioactive.", "DFT can miss strong correlation in the 5f bands of plutonium, so the real states at the Fermi level may be quite different.", "r²SCAN can give a metal moments that are too large, or that the real one lacks, and can choose the wrong order."], "caution": "Some of these results are doubtful; see the notes after them.", "structure": {"cell": {"a": 3.98, "b": 11.695, "c": 6.759}, "sites": [["Pu", "2a", 0, 0, 0], ["Pu", "4d", 0, 0.2067, 0.3452], ["Co", "2a", 0, 0, 0.5636], ["Co", "4e", 0.5, 0.1564, 0.0666], ["Al", "2b", 0.5, 0, 0.3393], ["Al", "4e", 0.5, 0.1167, 0.6823]], "relaxed_in": "r²SCAN", "before_relaxation": {"source": "a calculated one from the Materials Project", "left_out_as_compressed": true, "compared_with": "the relaxed cell, which is over 3% larger"}}, "values": {"formation_energy_eV_per_atom": -0.292, "energy_above_hull_meV_per_atom": 94, "cohesive_energy_eV_per_atom": 4.14, "band_gap_eV": 0.0, "states_at_fermi_level_per_eV_per_atom": 0.68, "unenhanced_sommerfeld_coefficient_mJ_per_K2_per_mol_of_atoms": 1.6, "density_g_per_cm3": 10.45, "volume_Å3_per_atom": 17.48, "magnetic_order": "antiferromagnetic", "kind_of_order_is_decided_in_this_method": true, "net_moment_μB_per_formula_unit": 0.0, "formation_energy_with_spin_orbit_eV_per_atom": -0.329, "band_gap_with_spin_orbit_eV": 0.0, "states_at_fermi_level_with_spin_orbit_per_eV_per_atom": 0.76, "dimensions_of_bonding": 3, "is_polar": true, "nearest_neighbours_Å": {"Co–Al": 2.5, "Pu–Co": 2.74}, "neighbours": {"Pu1": "5 Co (4 at 2.74 and 1 at 2.95 Å), 6 Al (2 at 3.04 and 4 at 3.23 Å) and 4 Pu (2 at 3.36 and 2 at 3.59 Å)", "Pu2": "5 Co (2 at 2.80, 1 at 2.83 and 2 at 2.96 Å), 6 Al (2 at 3.07, 2 at 3.13 and 2 at 3.20 Å) and 4 Pu (1 at 3.36, 2 at 3.53 and 1 at 3.59 Å)", "Co1": "6 Al (2 at 2.50 and 4 at 2.54 Å) and 3 Pu (2 at 2.83 and 1 at 2.95 Å)", "Co2": "3 Al (1 at 2.60, 1 at 2.64 and 1 at 2.77 Å) and 6 Pu (2 at 2.74, 2 at 2.80 and 2 at 2.96 Å)", "Al1": "4 Co (2 at 2.50 and 2 at 2.60 Å), 2 Al at 2.69 Å and 6 Pu (2 at 3.04 and 4 at 3.13 Å)", "Al2": "4 Co (2 at 2.54, 1 at 2.64 and 1 at 2.77 Å), 2 Al at 2.69 and 2.73 Å and 6 Pu (2 at 3.07, 2 at 3.20 and 2 at 3.23 Å)"}, "shortest_distances_of_other_pairs_Å": {"Co–Co": 3.66}, "lowest_mixture_of_other_formulas": [{"formula": "CoAl", "space_group": "Pm-3m", "share_of_atoms": 0.467, "formation_energy_eV_per_atom": -0.537, "structure_is_from": "the Materials Project"}, {"formula": "Pu3Al", "space_group": "Pm-3m", "share_of_atoms": 0.4, "formation_energy_eV_per_atom": -0.32, "structure_is_by_analogy": true}, {"formula": "PuCo3", "space_group": "R-3m", "share_of_atoms": 0.133, "formation_energy_eV_per_atom": -0.048}], "energy_above_that_mixture_meV_per_atom": 94}, "notes_on_the_results": {"notes": ["The crystal's relaxation began in space group P-62m with 9 atoms in the primitive cell, and didn't keep that symmetry.", "The formation energy is relative to distorted δ-Pu (not its usual form, antiferromagnetic in r²SCAN, unlike the real metal), ferromagnetic fcc Co (lower in r²SCAN than its usual form) and fcc Al.", "Another structure of this formula, one built by analogy with a form of CeCoAl, in space group C2/m, lies 9 meV per atom below the crystal. That structure has a formation energy of −0.301 eV per atom and 18.2 Å³ per atom, and is listed with 6 atoms in its primitive cell. On its own mesh of k-points, that structure's gap is zero in r²SCAN.", "Another structure of this formula, one from the Materials Project in space group P-62m, lies 3 meV per atom below the crystal, which counts as a tie, and has nearly the same volume.", "Against the structure on which the magnetic orders were first compared, the lowest one's relaxation strains the crystal by up to 2.4% and shifts atoms by up to 0.12 Å."]}, "run_times": {"relaxation_and_ground_state": ["r²SCAN single point, 5 runs (9 atoms, spin-polarised): from 42 s (96 k-points) to 5.6 min (360 k-points, light settings) on 4 vCPUs (AMD EPYC), summing to 12 min.", "r²SCAN single point, 8 runs (spin-polarised): from 50 s to 7.0 min (both of those: 18 atoms, 180 k-points, light settings) on 16 vCPUs (AMD EPYC), summing to 25 min.", "r²SCAN relaxation, 2 runs (spin-polarised): 3.4 min (9 atoms, 360 k-points, 8 steps) and 12 min (18 atoms, 112 k-points, 10 steps) on 16 vCPUs (AMD EPYC).", "r²SCAN single point, with its SCF unconverged (9 atoms, 360 k-points, spin-polarised, light settings): 11 min on 4 vCPUs (AMD EPYC).", "r²SCAN single point with band energies (18 atoms, 416 k-points, bands at 147 k-points, spin-polarised): 6.5 min on 16 vCPUs (AMD EPYC).", "r²SCAN single point with density of states (18 atoms, 64 k-points, 512-point k-mesh for the density of states, spin-polarised): 1.8 min on 16 vCPUs (AMD EPYC).", "r²SCAN+SOC single point with density of states (18 atoms, 64 k-points, 512-point k-mesh for the density of states): 19 min on 16 vCPUs (AMD EPYC).", "Together these used 19 vCPU-hours."]}}